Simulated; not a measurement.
{"material": "Pb(111) on Ta₂C(01−11) (anti-CdI₂ structure)", "family": "metal films on conducting carbides and nitrides", "design": {"metal": "Pb(111)", "substrate": "Ta2C(01-11)"}, "interface": "Pb(111) on Ta₂C(01−11) (anti-CdI₂ structure)", "metal_structure": "fcc", "model": "A clean film on a clean face, at 0 K. It is strained to a common cell with at least six of its atoms to a layer, and never to a smaller one or a multiple of that, even where the two lattices match, so it usually meets the face at many different sites. The work of adhesion is the work to part them, or twice the metal's surface energy if that is less. The contact angle follows from it by the Young–Dupré equation.", "method": "r²SCAN+rVV10 with PAW at 450 eV, in the DFT code. The learned potential PET-MAD searched for the face's reconstruction and the film's placing, and DFT relaxed the lowest that it found, with the ceramic's lower half held and the film's outer layers rigid. There is no dipole correction. Each material's crystal and surface energy, and an insulator's band edges, were calculated once beforehand, and aren't among this design's timed runs.", "check_against_measurements": {"summary": "The work of adhesion was compared with published wetting, mostly read at second hand (Samsonov 1980, Xiao 1996, Nicholas 1998, Frage 2002, and others). Nearly all is of liquid drops, whose works were divided by 0.78, the median ratio of the liquids' measured tensions to the calculated surface energies. Only six pairs on these crystals were scored, too few for a verdict. Changes between Ag, Cu, Co and Ni on TiN were 0.89 J/m² off, against 1.68 for predicting none. The one change of substrate was 2.7 J/m² off, against a single doubtful angle for Co on ZrN, so the least change is supported only for a change of metal. On TiN and TiC, Ag, Cu, Co and Sn came out 0.5 to 1.2 J/m² too high. Pairs that reacted in the laboratory or were disputed were left out, though some are allowed here, such as Co on TiC. The angle was not scored, and the height is unchecked. Those six are all on the rock salt structure. Two that were found later, Cu on Mo₂C and Ag on Ti₂SnC, were missed by 0.1 and 0.2 J/m². The second was calculated to wet fully, so its value is just twice silver's surface energy. The other structures are unchecked, as are films of Sb, Bi and compounds.", "properties": {"work of adhesion": {"bar": "missed, with an error in a change of 1.30 J/m² where at most 0.45 was allowed, on 4 independent changes where 8 were needed", "least_change_taken_as_resolved": "1.5 J/m²"}}}, "known_limit": "The work to part is the strained film's, while the metal's surface energy is the unstrained one. The contact angle, the cap on the work of adhesion and any interface energy therefore mix the two, and may be biased where the strain changes the film's area by over 5%, as it does in this cell. The size of that bias wasn't calculated.", "work_of_adhesion_J_per_m2": 0.93, "work_to_part_J_per_m2": 1.73, "work_to_part_before_sides_relax_J_per_m2": 2.21, "work_to_part_by_PET_MAD_J_per_m2": 1.54, "given_back_as_sides_relax_J_per_m2": {"film": 0.35, "ceramic": 0.14}, "contact_angle_degrees": 0, "metal_surface_energy_J_per_m2": 0.47, "ceramic_surface_energy_mean_of_both_faces_J_per_m2": 3.0, "first_layer_above_highest_ceramic_atom_angstrom": 2.47, "first_layer_to_nearest_ceramic_atom": {"Pb–Ta": {"least_angstrom": 2.9, "mean_angstrom": 3.06, "film_atoms": 7, "film_atoms_near_the_least": 7, "near_means_within_angstrom": 0.35}, "Pb–C": {"least_angstrom": 2.69, "mean_angstrom": 3.14, "film_atoms": 7, "film_atoms_near_the_least": 3, "near_means_within_angstrom": 0.35}}, "in_the_top_angstrom_of_a_cell_of_the_bare_face": "1 C and 2 Ta", "area_angstrom2": 69.7, "film_principal_strains": [-0.0141, -0.0494], "angle_as_laid_between_film_shortest_in_plane_bond_and_face_shortest_repeat_degrees": 13.6, "k_mesh": [5, 2, 1], "crystals": ["Ta₂C is indexed in P-3m1, with a = 3.103 Å, c = 4.933 Å, as DFT relaxed it. It started from the Crystallography Open Database's entry 8101059, which PET-MAD relaxed first."], "structure_relaxed_by_PET_MAD": {"cell_angstrom": [[1.551, 5.617, 0.0], [-10.86, 5.617, 0.0], [0.0, 0.0, 30.112]], "elements": ["Ta", "Ta", "Ta", "Ta", "C", "C", "C", "C", "Ta", "Ta", "Ta", "Ta", "Ta", "Ta", "Ta", "Ta", "C", "C", "C", "C", "Ta", "Ta", "Ta", "Ta", "Ta", "Ta", "Ta", "Ta", "C", "C", "C", "C", "Ta", "Ta", "Ta", "Ta", "Ta", "Ta", "Ta", "Ta", "C", "C", "C", "C", "Ta", "Ta", "Ta", "Ta", "Pb", "Pb", "Pb", "Pb", "Pb", "Pb", "Pb", "Pb", "Pb", "Pb", "Pb", "Pb", "Pb", "Pb", "Pb", "Pb", "Pb", "Pb", "Pb", "Pb", "Pb", "Pb", "Pb", "Pb", "Pb", "Pb", "Pb", "Pb"], "positions_angstrom": [[-6.205, 6.671, 5.564], [-3.102, 6.671, 5.564], [-9.308, 6.671, 5.564], [-1.551, 1.054, 5.564], [-7.757, 8.163, 5.5], [-4.654, 8.163, 5.5], [0.0, 2.546, 5.5], [-3.103, 2.546, 5.5], [-7.757, 4.025, 5.847], [-4.654, 4.025, 5.847], [-9.308, 9.642, 5.847], [-1.551, 4.025, 5.847], [-7.757, 7.942, 7.819], [-4.654, 7.942, 7.819], [-0.0, 2.325, 7.819], [-3.103, 2.325, 7.819], [-6.206, 9.474, 7.987], [-4.654, 3.856, 7.987], [-9.308, 9.474, 7.987], [-1.551, 3.856, 7.987], [-9.308, 5.385, 8.174], [-6.206, 5.385, 8.174], [-0.0, 5.385, 8.174], [-3.103, 5.385, 8.174], [-6.206, 9.238, 10.186], [-4.654, 3.622, 10.178], [-9.31, 9.238, 10.19], [-1.55, 3.62, 10.189], [-9.31, 5.149, 10.395], [-6.212, 5.156, 10.376], [-0.001, 5.151, 10.39], [-3.105, 5.157, 10.366], [-7.764, 6.678, 10.508], [-4.663, 6.682, 10.497], [-0.001, 1.049, 10.514], [-1.552, 6.674, 10.502], [-9.298, 4.981, 12.563], [-6.195, 5.004, 12.525], [-0.014, 4.998, 12.558], [-3.115, 5.009, 12.506], [-7.762, 6.506, 12.716], [-4.671, 6.501, 12.725], [-0.019, 0.883, 12.731], [-1.578, 6.501, 12.736], [-6.225, 7.978, 12.904], [-3.134, 7.968, 12.854], [-9.329, 7.965, 12.879], [-1.579, 2.356, 12.88], [-1.552, 6.554, 15.404], [1.124, 9.105, 15.405], [1.822, 5.94, 15.345], [-4.81, 7.38, 15.601], [-2.433, 9.734, 15.252], [-6.466, 13.957, 15.555], [-5.81, 10.588, 15.322], [-2.119, 9.547, 18.453], [-1.242, 6.376, 18.826], [1.199, 8.802, 18.621], [-5.443, 10.32, 18.613], [-3.013, 12.746, 18.782], [-8.775, 11.182, 18.789], [-6.346, 13.559, 18.714], [-1.414, 11.455, 21.752], [-0.528, 8.245, 21.752], [0.359, 5.035, 21.752], [-4.739, 12.257, 21.752], [-3.852, 9.047, 21.752], [-8.063, 13.06, 21.752], [-7.177, 9.85, 21.752], [-2.449, 7.71, 24.612], [-0.011, 10.117, 24.612], [0.876, 6.908, 24.612], [-5.773, 8.512, 24.612], [-3.335, 10.92, 24.612], [-7.546, 14.932, 24.612], [-6.66, 11.722, 24.612]]}, "structure_relaxed_by_DFT": {"cell_angstrom": [[1.551, 5.617, 0.0], [-10.86, 5.617, 0.0], [0.0, 0.0, 30.112]], "elements": ["Ta", "Ta", "Ta", "Ta", "C", "C", "C", "C", "Ta", "Ta", "Ta", "Ta", "Ta", "Ta", "Ta", "Ta", "C", "C", "C", "C", "Ta", "Ta", "Ta", "Ta", "Ta", "Ta", "Ta", "Ta", "C", "C", "C", "C", "Ta", "Ta", "Ta", "Ta", "Ta", "Ta", "Ta", "Ta", "C", "C", "C", "C", "Ta", "Ta", "Ta", "Ta", "Pb", "Pb", "Pb", "Pb", "Pb", "Pb", "Pb", "Pb", "Pb", "Pb", "Pb", "Pb", "Pb", "Pb", "Pb", "Pb", "Pb", "Pb", "Pb", "Pb", "Pb", "Pb", "Pb", "Pb", "Pb", "Pb", "Pb", "Pb"], "positions_angstrom": [[-6.205, 6.671, 5.564], [-3.102, 6.671, 5.564], [-9.308, 6.671, 5.564], [-1.551, 1.054, 5.564], [-7.757, 8.163, 5.5], [-4.654, 8.163, 5.5], [0.0, 2.546, 5.5], [-3.103, 2.546, 5.5], [-7.757, 4.025, 5.847], [-4.654, 4.025, 5.847], [-9.308, 9.642, 5.847], [-1.551, 4.025, 5.847], [-7.757, 7.942, 7.819], [-4.654, 7.942, 7.819], [-0.0, 2.325, 7.819], [-3.103, 2.325, 7.819], [-6.206, 9.474, 7.987], [-4.654, 3.856, 7.987], [-9.308, 9.474, 7.987], [-1.551, 3.856, 7.987], [-9.308, 5.385, 8.174], [-6.206, 5.385, 8.174], [0.0, 5.385, 8.174], [-3.103, 5.385, 8.174], [-6.209, 9.243, 10.168], [-4.657, 3.629, 10.161], [-9.312, 9.243, 10.168], [-1.552, 3.626, 10.165], [-9.315, 5.161, 10.367], [-6.216, 5.167, 10.349], [-0.006, 5.161, 10.365], [-3.11, 5.166, 10.345], [-7.768, 6.698, 10.503], [-4.663, 6.702, 10.492], [-0.008, 1.074, 10.509], [-1.555, 6.697, 10.498], [-9.3, 4.983, 12.517], [-6.202, 5.002, 12.488], [-0.015, 4.992, 12.512], [-3.124, 5.006, 12.476], [-7.764, 6.495, 12.696], [-4.679, 6.489, 12.705], [-0.024, 0.862, 12.719], [-1.586, 6.481, 12.72], [-6.225, 7.977, 12.893], [-3.148, 7.963, 12.862], [-9.33, 7.95, 12.875], [-1.594, 2.337, 12.867], [-1.536, 6.576, 15.407], [1.154, 9.123, 15.242], [1.854, 5.942, 15.359], [-4.819, 7.367, 15.588], [-2.396, 9.711, 15.171], [-6.456, 13.916, 15.491], [-5.787, 10.52, 15.272], [-1.995, 9.499, 18.275], [-1.124, 6.344, 18.817], [1.305, 8.777, 18.344], [-5.321, 10.294, 18.549], [-2.886, 12.705, 18.767], [-8.668, 11.177, 18.838], [-6.235, 13.552, 18.609], [-1.428, 11.453, 21.636], [-0.542, 8.243, 21.636], [0.345, 5.033, 21.636], [-4.752, 12.255, 21.636], [-3.866, 9.045, 21.636], [-8.077, 13.058, 21.636], [-7.19, 9.848, 21.636], [-2.462, 7.708, 24.497], [-0.024, 10.115, 24.497], [0.862, 6.906, 24.497], [-5.787, 8.51, 24.497], [-3.349, 10.918, 24.497], [-7.56, 14.93, 24.497], [-6.673, 11.72, 24.497]]}, "work_of_adhesion_is_capped": "The calculated work to part is larger than the metal's own work of cohesion, so the work of adhesion is the latter. The work to part is the interface's, and a margin of under about 0.1 J/m² doesn't settle which would break first.", "run_times": ["search of a film's placings with PET-MAD (76 atoms): 83 s on 16 vCPUs (AMD EPYC).", "r²SCAN+rVV10 relaxation of a slab, 5 runs (28 to 76 atoms): 29 to 548 s each on 16 vCPUs (AMD EPYC, Intel Xeon)."]}